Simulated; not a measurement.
{"formula": "Ba2Rh2Sn", "space_group": "C2/c", "property": "plasma frequency and Fermi velocity", "method": {"name": "r²SCAN", "program": "The DFT code and BoltzTraP2 26.3.1", "known_error": "In our tests on 28 metals, its plasma frequencies missed the measured ones by 13% in the median and were mostly too high, most of all in the magnets Fe and FeSn, at 1.7 and 2.6 times the measured."}, "notes": ["BoltzTraP2 interpolated the bands from 608 irreducible k-points. The sums over the Fermi surface are at 300 K, without spin–orbit coupling. The plasma frequency is Drude's, unscreened. All electrons are taken to have one mean free path λ, which isn't calculated. Correlations that make electrons heavier are left out."], "values": {"plasma_frequency_eV": 2.48, "rms_fermi_velocity_1e5_m_per_s": 3.32, "resistivity_times_mean_free_path_1e-16_ohm_m2": 28.4, "lowest_plasma_frequency_eV": 1.89, "highest_plasma_frequency_eV": 3.26, "resistivity_times_mean_free_path_along_best_axis_1e-16_ohm_m2": 16.9, "resistivity_times_mean_free_path_along_worst_axis_1e-16_ohm_m2": 49.7}, "structure": {"cell": {"a": 10.45, "b": 6.409, "c": 8.149, "beta": 102.12}, "sites": [["Ba", "8f", 0.1451, 0.1336, 0.1435], ["Rh", "8f", 0.1394, 0.3593, 0.5013], ["Sn", "4e", 0, 0.6017, 0.25]], "relaxed_in": "r²SCAN", "starting_structure": "a calculated one from the Open Quantum Materials Database"}, "ground_state": {"method": "r²SCAN", "program": "dft", "energy_above_hull_meV_per_atom": 0, "magnetic_order": "none"}, "notes_on_the_results": {"notes": ["The plasma frequency is 3.26 eV at 7° from [10−1], 2.07 along b and 1.89 at 21° from [101], with a root mean square of 2.48. On their own k-mesh, these sums have 0.57 states per eV and atom at the Fermi level.", "The resistivity times λ is 16.9 × 10⁻¹⁶ Ω m² at 6° from [10−1], 37.6 along b and 49.7 at 20° from [101], with a harmonic mean of 28.4."]}, "run_times": {"this_property": ["r²SCAN single point with band energies, 5 runs (10 atoms, 192 k-points): from 15 s (bands at 86 k-points) to 44 s (bands at 608 k-points) on 16 vCPUs (AMD EPYC), summing to 2.1 min.", "BoltzTraP2, band interpolation and Boltzmann transport, 3 runs (10 atoms, 5 bands): from 4 s (86 irreducible k-points) to 5 s (608 irreducible k-points) on 4 vCPUs (AMD EPYC), summing to 13 s.", "Together these used 35 vCPU-minutes."]}}